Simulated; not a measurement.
{"formula": "Na2S", "space_group": "Fm-3m", "property": "the elastic constants, and the bulk, shear and Young's moduli", "method": {"name": "small strains, starting from the crystal as relaxed in revPBE+D3", "program": "our DFT code", "run_in": "revPBE+D3", "as_run": ["Our DFT code strained the relaxed crystal, in revPBE+D3."], "in_general": "The cell is strained slightly along each independent direction, its atoms are relaxed, and the elastic constants are read from the stresses, in the ground state's own method and magnetic order. The moduli are Hill's means for a dense polycrystal at 0 K. They say how a perfect crystal gives at first, and nothing of when it yields or breaks. Our DFT code, VASP or ABINIT gives the forces and stresses, and our own scripts fit the constants to them. Outside our DFT code they also relax the atoms, and they correct VASP's stress for its cutoff."}, "notes": ["Our DFT code strained the relaxed crystal, in revPBE+D3."], "values": {"bulk_modulus_in_GPa": 32, "shear_modulus_in_GPa": 19, "Young's_modulus_in_GPa": 47}, "structure": {"cell": {"a": 6.419}, "sites": [["Na", "8c", 0.25, 0.25, 0.25], ["S", "4a", 0, 0, 0]], "relaxed_in": "revPBE+D3", "starting_structure": "a measured one from the Crystallography Open Database"}, "notes_on_the_results": {"notes": ["Elastic constants in GPa (atoms relaxed under strains of about 1%): C₁₁ = 56.2, C₁₂ = 19.5, C₄₄ = 18.9.", "A polycrystal, by Hill's mean: bulk modulus 31.7 GPa, shear modulus 18.7 GPa, Young's modulus 46.8 GPa, Poisson's ratio 0.25."]}, "run_times": {"this_calculation": ["Our DFT code, revPBE+D3 relaxation in a fixed cell for the elastic constants, 2 runs (3 atoms, 7×7×7 k-mesh): 2 s (2 steps) and 2 s (3 steps) on 4 vCPUs (AMD EPYC)."]}}